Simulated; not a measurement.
{"formula": "RbBr", "space_group": "Fm-3m", "property": "the electronic and static permittivities, Born charges and optical vibrations at Γ", "method": {"name": "the dielectric response, starting from the crystal as relaxed in r²SCAN+D4", "program": "our DFT code", "run_in": "r²SCAN+D4", "as_run": ["Our DFT code calculated the response to a field by perturbation theory in r²SCAN, and the vibrations at Γ from displacements in r²SCAN+D4, for the relaxed crystal."], "by_quantity": ["birefringence: r²SCAN, of the electrons alone, at long wavelengths; in size", "electronic permittivity: r²SCAN", "refractive index: r²SCAN, of the electrons alone, at long wavelengths"], "in_general": "Perturbation theory gives the electronic permittivity and, except in most magnets, the Born charges. Where it can't take the ground state's functional, another stands in. Harmonic vibrations give the ions' part. Against measurements, r²SCAN's electronic permittivity was typically 5% off (HSE06's 2%), at worst 31% high or 66% low, and the top frequency 3%. Across 120 crystals, r²SCAN's static permittivity was typically 4% off below 20, and 21% above. Our DFT code gives the electrons' response and force constants. A repeat uses VASP. Our own scripts take slopes where runs give only forces or Berry phases, impose symmetry and sum rules, find the modes, and apply Gonze and Lee's formulas."}, "notes": ["Our DFT code calculated the response to a field by perturbation theory in r²SCAN, and the vibrations at Γ from displacements in r²SCAN+D4, for the relaxed crystal."], "structure": {"cell": {"a": 6.897}, "sites": [["Rb", "4a", 0, 0, 0], ["Br", "4b", 0.5, 0.5, 0.5]], "relaxed_in": "r²SCAN+D4", "starting_structure": "a measured one from the Crystallography Open Database"}, "values": {"electronic_permittivity": "2.42 (in r²SCAN)", "static_permittivity": 4.7, "refractive_index": "1.556 (in r²SCAN)", "birefringence": "0 (in r²SCAN)", "lowest_optical_vibration_at_Γ_in_cm⁻¹": 91, "highest_vibration_at_Γ_without_the_longitudinal_shift_in_cm⁻¹": 91, "highest_vibration_at_Γ_with_the_longitudinal_shift_in_cm⁻¹": 126}, "notes_on_the_results": {"notes": ["Electronic permittivity ε∞, with the ions held: 2.42. Well below the gap and above the vibrations, the mean gives a refractive index of 1.556.", "Born charges in e, as means over directions: Rb +1.14, Br −1.14.", "Static permittivity, with the ions free and the cell held: 4.70. The ions' part comes from the vibration at 91 cm⁻¹, whose kinetic energy is 52% Br and 48% Rb.", "Optical vibrations at Γ, without the longitudinal shift, in cm⁻¹: 91* (×3). Those marked * are infrared-active. With the field that a long polar wave brings, the highest frequency in any direction is 126 cm⁻¹."]}, "run_times": {"this_calculation": ["Our DFT code, r²SCAN+D4 finite-difference Γ-point phonons with their ground state (2 atoms, 5×5×5 k-mesh): 6 s on 4 vCPUs (Intel Xeon).", "Our DFT code, r²SCAN DFPT permittivity and Born charges with their ground state (2 atoms, 5×5×5 k-mesh, 6×6×6 k-mesh for the field's response in a reduced basis): 33 s on 4 vCPUs (Intel Xeon).", "Together these used 2.6 vCPU-minutes."]}}